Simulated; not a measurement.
{"formula": "Ba2LuO4", "space_group": "I4/mmm", "property": "optical response and colour of a metal", "method": {"name": "r²SCAN", "program": "dft", "known_error": "In our tests on 21 metals, its reflectance near 633 nm missed the measured one by 4 percentage points in the median, but by 19 to 28 in copper, TiN and AuAl₂, and in an earlier test by 38 in VN."}, "notes": ["The spectrum is that of independent particles, without local fields or spin–orbit coupling. The free electrons' damping isn't calculated, but taken as 0.1 eV. The transitions between bands are smeared by 0.1 eV, and their lifetimes, which would smooth peaks and dips, are left out.", "A reflectance is a flat surface's at normal incidence, and the colour is that of its mirror reflection in daylight. They and ε are means over polarisations. The film is free-standing and has that mean ε, and the sunlight is AM1.5G. The sphere is far smaller than the wavelength, and a value for a range is a mean over photon energy. The dip is the lowest clear local minimum from 390 to 750 nm, and its place is only rough.", "These are the figures of the magnetic order that is given, and can change much with that order. The plasma energy and colour can be far off if the moments are false.", "The lowest plasmon is taken as the first energy at which ε₁ rises through zero with an ε₂ under 2, or under 5 if that zero is sharp. The strongest peak of energy loss can lie far higher.", "The remaining notes are on the crystal's structure and ground state.", "Without a U, r²SCAN can turn an insulating oxide or halide with moments into a metal.", "r²SCAN can give a metal moments that are too large, or that the real one lacks, and can choose the wrong order."], "values": {"unscreened_plasma_energy_of_free_electrons_eV": 1.78, "least_unscreened_plasma_energy_over_polarisations_eV": 1.18, "polarisation_of_plasmon_and_onset": "across c", "lowest_plasmon_eV": 1.2, "interband_onset_eV": null, "width_of_clear_window_above_plasmon_eV": 0.26, "reflectance_percent": {"450 nm": 4, "550 nm": 30, "633 nm": 31, "650 nm": 30}, "permittivity_at_633_nm": {"ε1": -1.0, "ε2": 0.68}, "dip_in_reflectance": {"wavelength_nm": 480, "reflectance_percent": 4}, "interband_ε2": {"0.5 eV": 7.4, "0.75 eV": 3.3, "1 eV": 4.5, "1.25 eV": 2.0, "1.5 eV": 6.2, "2 eV": 0.48, "3 eV": 0.05, "5 eV": 0.18}, "plasmonic_quality_−ε1/ε2_at_633_nm": 1.5, "colour_CIELAB": {"L*": 57, "a*": 2, "b*": 54, "C*": 54}, "sunlight_absorbed_by_an_opaque_piece_percent": 74, "daylight_through_a_10_nm_film_percent": 96, "width_of_hyperbolic_range_eV": 0.5, "absorption_of_a_small_sphere_in_water_um2_per_um3": {"400 to 700 nm": 11, "700 to 1350 nm": 11}, "mean_interband_ε2_from_800_to_2500_nm": 4.0}, "structure": {"cell": {"a": 4.283, "c": 13.367}, "sites": [["Ba", "4e", 0, 0, 0.356], ["Lu", "2a", 0, 0, 0], ["O", "4c", 0, 0.5, 0], ["O", "4e", 0, 0, 0.1633]], "relaxed_in": "r²SCAN", "starting_structure": "a calculated one from the Alexandria database"}, "ground_state": {"method": "r²SCAN", "program": "dft", "energy_above_hull_meV_per_atom": 48, "magnetic_order": "ferromagnetic"}, "notes_on_the_results": {"notes": ["The free electrons' plasma energy is 1.78 eV (2.0 across c and 1.2 along c). The plasmon is given for light polarised across c, where the crystal conducts best. With the transitions between bands, the lowest plasmon lies at 1.20 eV, where that polarisation's ε₁ rises through zero and ε₂, with the free electrons' part, is 1.2. By axis, the lowest plasmons are: 1.20 eV across c and 2.38 eV (a zero at 0.28 eV is too damped) along c.", "Up to 8 eV, the mean ε₂ of the transitions between bands has a local peak of 8.9 at 1.6 eV. For light polarised across c, the ε₂ of the transitions between bands is already over 1 at 0.3 eV, the lowest energy that is looked at, so no onset is given. But it falls under 1 higher up. Counting only energies below 5 eV, it stays there longest from 1.83 eV, and that stretch ends at 5.58 eV. It stays under 1 from the plasmon up to 1.46 eV, which is a clear window of 0.26 eV.", "At 633 nm, by axis, ε is 1.4 + 0.54i across c and −5.9 + 0.97i along c. Depending on the polarisation, it reflects 2% across c and 89% along c, a contrast of 87 points.", "Between 0.5 and 5 eV, a small sphere of it in water absorbs with its most prominent peak at 2.05 eV, where its cross-section for each volume is 141 μm² per μm³ and ε is −3.5 + 0.53i for the polarisation that absorbs most. The sphere's plasmon needs ε₁ near −3.5 and a small ε₂.", "From 1.85 eV to 2.35 eV the crystal is hyperbolic: ε₁ is negative for one polarisation and positive for another, and in both larger in size than ε₂. The loss matters least at 2.10 eV, where ε is 1.9 + 0.28i across c and −2.7 + 0.42i along c. Its lower end is set by the positive ε₁, and just beyond it ε is 0.91 + 0.99i across c. Its upper end is set by the negative ε₁, and just beyond it ε is −0.14 + 0.18i along c."]}, "run_times": {"this_property": ["r²SCAN single point with independent-particle optics (7 atoms, 784 k-points, 52 empty bands, spin-polarised): 20 min on 4 vCPUs (AMD EPYC)."]}}